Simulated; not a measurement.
{"formula": "Sc3Zn2Ga", "space_group": "P4/mmm", "property": "Bader charges", "method": {"name": "r²SCAN, with Bader's analysis of the density", "program": "our DFT code", "known_error": "In our tests on over 100 crystals, our DFT code's and VASP's mean charges of an element differed by 0.01 e in the median, and by about 0.3 e at most, in perchlorates, where our DFT code's match a calculation with all the electrons."}, "notes": ["A Bader charge is not an oxidation state: in a salt it's usually smaller, and in an alloy it also counts how the atoms share the space.", "Our own script averages the atoms' charges, and gives any maximum of the density on a bond between two like atoms of a non-metal or metalloid to those atoms.", "Electrons between the atoms, as in an electride, count as an atom's unless the density has a maximum there."], "caution": "The crystal's structure or ground state is in some doubt; see the notes after the results.", "structure": {"cell": {"a": 3.33, "c": 10.011}, "sites": [["Sc", "1a", 0, 0, 0], ["Sc", "2g", 0, 0, 0.3315], ["Zn", "2h", 0.5, 0.5, 0.1631], ["Ga", "1d", 0.5, 0.5, 0.5]], "relaxed_in": "r²SCAN", "starting_structure": "a calculated one from the Alexandria database"}, "values": {"mean_charges_e": {"Sc": 1.43, "Zn": -1.39, "Ga": -1.5}, "mean_basin_volumes_Å3": {"Sc": 12.3, "Zn": 24.1, "Ga": 26.0}}, "ground_state": {"method": "r²SCAN", "program": "our DFT code", "energy_above_hull_meV_per_atom": 13, "magnetic_order": "none"}, "notes_on_the_results": {"notes": ["The remaining notes are on the crystal's structure and ground state.", "Another structure of this formula, one from Alexandria in space group P-3m1, lies 13 meV per atom below the crystal."]}, "run_times": {"this_property": ["Our DFT code, r²SCAN single point with Bader charges (6 atoms, 768 k-points): 15 s on 4 vCPUs (AMD EPYC)."]}}